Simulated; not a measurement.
{"formula": "CrI2", "space_group": "Cmc2_1", "property": "band gap", "method": {"name": "HSE06, without phonons or spin–orbit coupling, but for the values that name the coupling", "program": "dft", "known_error": "In our tests on 44 magnetic insulators of 3d metals, HSE06 missed the measured gap, mostly an edge of absorption, by 0.7 eV on average, and was usually too wide."}, "notes": ["Whether the gap is direct is judged in the zone of the magnetic cell, which is twice as large as the crystal's primitive cell and folds its bands.", "That is with the moments along c, and is only an estimate, since a magnet's band edges may be other states in the two methods.", "The remaining notes are on the crystal's structure and ground state.", "r²SCAN+U+rVV10 can choose the wrong magnetic order, or give one to a crystal that really has none."], "caution": "The crystal's structure or ground state is in some doubt; see the notes after the results.", "values": {"band_gap_eV": 2.48, "gap_type": "indirect", "least_direct_gap_eV": 2.61, "band_gap_with_spin_orbit_eV": 2.46, "sizes_of_the_largest_moments_within_atomic_spheres_μB": {"Cr": 3.71}}, "measured": ["Measured: ordered moment 2.95 μB (for Cr, 8 K, time-of-flight neutron powder diffraction)."], "structure": {"cell": {"a": 3.945, "b": 7.559, "c": 13.557}, "sites": [["Cr", "4a", 0, 0.1632, 0], ["I", "4a", 0, 0.2065, 0.378], ["I", "4a", 0, 0.4679, 0.6219]], "relaxed_in": "r²SCAN+U+rVV10 (U = 1 eV on Cr)", "starting_structure": "a calculated one from the Materials Project"}, "ground_state": {"method": "r²SCAN+U+rVV10", "program": "dft", "energy_above_hull_meV_per_atom": 0, "band_gap_eV": 1.19, "band_gap_with_spin_orbit_eV": 1.17, "magnetic_order": "antiferromagnetic"}, "notes_on_the_results": {"notes": ["The gap with spin–orbit coupling is HSE06's, less the 0.02 eV that the coupling takes from the gap in r²SCAN+U+rVV10 on this structure.", "The remaining notes are on the crystal's structure and ground state.", "The crystal's relaxation moved far from the starting structure.", "The lowest calculated mixture of competing phases rests on the fitted energy of Cr, with which that metal's compounds are usually off by 0.1 eV for each of its atoms, and seldom by over 0.3. Alloys and other metal-rich compounds of Cr are left out in r²SCAN+U+rVV10, and one of them might lower the mixture."]}, "run_times": {"this_property": ["HSE06 single point with band energies (12 atoms, 24 k-points, bands at 7 k-points, spin-polarised): 66 s on 16 vCPUs (Intel Xeon Platinum 8375C)."]}}